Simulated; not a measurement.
{"formula": "Rb6InP3S14", "space_group": "C2/c", "property": "point defect", "of": {"defect": "Cl on S's site", "site": ["S", "8f", 0.075, 0.0473, 0.3519]}, "method": {"name": "HSE06 supercell at one k-point, with the atoms held where r²SCAN+rVV10 left them after a search in PBEsol, and corrected for its size", "program": "VASP 6.6.1, with our DFT code for the band gap and the permittivities, and pydefect 0.10.1 for the correction"}, "notes": ["Only the nearest neighbours are listed, so longer bonds may be left out.", "The remaining notes are on the crystal's structure and ground state.", "The gap in r²SCAN+rVV10 is typically 20 to 30% too narrow, by our tests."], "caution": "Some of these results are doubtful; see the notes after them.", "values": {"host_band_gap_eV": 3.06, "stable_charges": [1, -1], "further_charges_may_be_stable": true, "transition_levels": [{"charges": "+1/-1", "above_valence_band_eV": 1.7, "below_conduction_band_eV": 1.36}]}, "structure": {"cell": {"a": 19.552, "b": 10.961, "c": 12.952, "beta": 107.24}, "sites": [["Rb", "8f", 0.0932, 0.118, 0.0877], ["Rb", "8f", 0.1171, 0.3183, 0.4891], ["Rb", "8f", 0.215, 0.1143, 0.852], ["In", "4e", 0, 0.632, 0.25], ["P", "4e", 0, 0.943, 0.25], ["P", "8f", 0.1938, 0.4678, 0.8294], ["S", "8f", 0.0435, 0.1756, 0.66], ["S", "8f", 0.0428, 0.4803, 0.1288], ["S", "8f", 0.075, 0.0473, 0.3519], ["S", "8f", 0.1257, 0.3921, 0.239], ["S", "8f", 0.1302, 0.3747, 0.9052], ["S", "8f", 0.2325, 0.3621, 0.7343], ["S", "8f", 0.233, 0.0707, 0.5667]], "relaxed_in": "r²SCAN+rVV10", "starting_structure": "a measured one from the Crystallography Open Database"}, "ground_state": {"method": "r²SCAN+rVV10", "program": "our DFT code", "energy_above_hull_meV_per_atom": 0, "magnetic_order": "none"}, "notes_on_the_results": {"notes": ["Charges from +1 to −1 were calculated, in a supercell of 48 atoms whose images lie 11.0 Å apart. There, at one mean-value k-point, away from Γ, VASP relaxed 13 defect structures with PBEsol, and then, with r²SCAN+rVV10, the best at each charge that the defect held. A relaxation stops, often at its first step in the second functional, once it is predicted to gain under 4 meV more in the first or 8 meV in the second, and that gain is counted. One that runs out of steps may have up to 50 meV left. The size correction (after Kumagai and Oba) uses a static permittivity of 6.1 to 8.3 by axis. Of three sites it is on the one that is lowest at a charge of +1, by 0.75 and 1.41 eV in PBEsol. Its other charges were started only there, and on another site its levels may differ. Of the seven sites that S has, only three were calculated.", "VASP then ran HSE06 on three of the defect's structures and on the perfect cell, with the atoms held. Those are the states that were stable in r²SCAN or might become so, and the hybrid hasn't tested any other charge. The valence-band top is the perfect cell's highest level, moved by r²SCAN's step from its k-point to the true top, and the gap of 3.1 eV is HSE06's by our DFT code.", "As the Fermi level rises through the gap, the defect's charge goes from +1 to −1. (+1/−1) lies 1.70 eV above the valence-band top and 1.36 eV below the conduction-band bottom. It takes more than one electron at once, but there the charge 0 lies 0.06 eV higher, so near that a negative U isn't shown.", "Counting from the valence-band top, the study from r²SCAN+rVV10's energies, in the same gap, has (+1/0) at 1.59 eV; (0/−1) at 1.72 eV.", "At a charge of +1, it has 1 P at 2.17 Å, where S had 1 P at 2.01 Å. At a charge of −1, it has 1 P at 3.02 Å, 4 Rb at 3.04 to 3.37 Å and 2 S at 3.27 to 3.59 Å, where S had 1 P at 2.01 Å, 1 Rb at 3.26 Å and 1 S at 3.34 Å, and lies 0.8 Å off the site, and one S atom has moved 1.0 Å away from the defect's site.", "HSE06 often makes so wide a gap too narrow, by a few tenths of an eV or, in the widest, by over 2 eV, so levels may lie further from one edge or both than is given, and one just inside the true gap may be missed."], "on_the_method": {"known_error": "Twenty donors' levels were 0.13 eV from measured ones on average, but the eight deeper than 0.1 eV were 0.3 off and the worst 1.2."}}, "run_times": {"this_property": ["Our DFT code, r²SCAN single point, 2 runs (48 atoms): 12 s (15 k-points) and 24 s (30 k-points) on 16 vCPUs (AMD EPYC).", "Our DFT code, r²SCAN single point with band energies, 4 runs (48 atoms): from 16 s (15 k-points, bands at 6 k-points) to 37 s (18 k-points, bands at 4 k-points) on 16 vCPUs, summing to 1.8 min.", "Our DFT code, HSE06 single point with band energies (48 atoms, 4 k-points, bands at 1 k-point): 5.2 min on 32 vCPUs (Intel Xeon).", "Our DFT code, r²SCAN DFPT Γ-point phonons, permittivity and Born charges with their ground state (48 atoms, 15 k-points, further k-points of its own for the field's response): 9.5 min on 16 vCPUs (Intel Xeon).", "pydefect, finite-size charge corrections, 14 runs: 1 to 3 s each on 4 vCPUs, summing to 34 s.", "Its runs, timed or not, include those on the perfect crystal, and the semilocal search for the defect's structures."]}}